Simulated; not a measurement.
{"formula": "La6ZnSb2", "space_group": "P-62m", "property": "vacancy", "of": {"defect": "La vacancy", "site": ["La", "3g", 0.758, 0, 0.5], "charge": 0}, "method": {"name": "r²SCAN+rVV10 supercell, relaxed in a fixed cell", "program": "dft", "known_error": "In 25 pure metals the vacancy's energy was 0.3 eV from the measured one on average and up to 1.1 eV off; no alloy or metallic compound was checked, and of magnetic compounds only two oxides, whose O vacancies were 0.3 and 0.9 eV too high."}, "notes": ["It is in a ferromagnetic supercell of 54 atoms that repeats every 12.5 Å.", "In the compound the chemical potential of La is at most its element's, and wherever it is lower, the vacancy costs less by as much.", "An element's sites are numbered in the order in which the structure lists them.", "The values leave out spin–orbit coupling.", "The remaining notes are on the crystal's structure and ground state.", "r²SCAN+rVV10 can give a metal moments that are too large, or that the real one lacks, and can choose the wrong order."], "structure": {"cell": {"a": 8.646, "c": 4.518}, "sites": [["La", "3f", 0.4191, 0, 0], ["La", "3g", 0.758, 0, 0.5], ["Zn", "1a", 0, 0, 0], ["Sb", "2d", "1/3", "2/3", 0.5]], "relaxed_in": "r²SCAN+rVV10", "starting_structure": "a calculated one from the Alexandria database"}, "values": {"formation_energy_with_its_atom_put_in_its_element_eV": 1.74, "the_same_with_no_atom_moved_eV": 2.01, "element_as": "double hcp La (space group P6_3/mmc)", "change_of_net_moment_muB": -4.9}, "ground_state": {"method": "r²SCAN+rVV10", "program": "dft", "energy_above_hull_meV_per_atom": 25, "magnetic_order": "ferromagnetic"}, "notes_on_the_results": {"notes": ["Of the sites that DFT relaxed, the cheapest is La2.", "Relaxing moves the nearest atoms: 2 Zn by 0.04 Å inwards on average; 2 Sb by 0.01 Å inwards; 2 La by 0.26 Å inwards. The only distance that shortens by 0.4 Å or more, to under 3.6 Å, is La–La, from 3.62 to 3.10 Å.", "A learned potential (PET-OMat) gave DFT its first guesses. It also pushed the atoms around this vacancy to look for other minima, and the lowest that it reached in that way led DFT to a higher form. Also relaxed: La2 from the undistorted crystal, 0.07 eV higher (its largest move is La's 0.25 Å); La2 from a pushed guess, 0.08 eV higher (its largest move is Zn's 2.62 Å and its shortest new contact is Zn–Zn at 2.76 Å); La1, 0.41 eV higher (its largest move is La's 0.33 Å). Part of that comparison is only on the relaxation's coarser k-points."]}, "run_times": {"this_property": ["The learned potential PET-OMat, relaxations of a supercell with a vacancy (53 atoms, 2 defect positions): 43 s on 16 vCPUs (AMD EPYC).", "r²SCAN+rVV10 relaxation in a fixed cell, 6 runs (16 k-points, spin-polarised): from 3.6 min (53 atoms, 5 steps) to 14 min (53 atoms, 7 steps) on 16 vCPUs, summing to 51 min.", "r²SCAN+rVV10 single point, 6 runs (spin-polarised): from 2.3 min (9 atoms, 480 k-points) to 30 min (53 atoms, 80 k-points) on 16 vCPUs, summing to 80 min.", "r²SCAN+rVV10 single point (9 atoms, 96 k-points, spin-polarised): 84 s on 4 vCPUs (Intel Xeon).", "Together these used 35 vCPU-hours.", "Its runs, timed or not, include those on the perfect crystal, but not any shared ones behind its element's energy."]}}